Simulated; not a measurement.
{"formula": "CsK2Sb", "space_group": "Fm-3m", "property": "point defect", "of": {"defect": "Sn on Sb's site"}, "method": {"name": "r²SCAN+rVV10 supercell at one k-point, searched from several starting structures in PBEsol, corrected for its size, and set against HSE06's band edges", "program": "VASP 6.6.1, with our DFT code for the band edges and the permittivity, and pydefect 0.10.1 for the correction", "known_error": "Twenty-four acceptors' levels were 0.26 eV from measured ones on average, and mostly too deep; formation energies were 0.5 eV off for Schottky and Frenkel pairs, nearly all in halides, and a like calculation of neutral oxygen vacancies was 0.8 eV off."}, "notes": ["Charges from +3 to −1 were calculated, in a supercell of 48 atoms whose images lie 12.1 Å apart. There, at one mean-value k-point, away from Γ, VASP relaxed 17 defect structures with PBEsol, and then, with r²SCAN+rVV10, the best at each charge that the defect held. A relaxation stops, often at its first step in the second functional, once it is predicted to gain under 4 meV more in the first or 8 meV in the second, and that gain is counted. One that runs out of steps may have up to 50 meV left. The size correction (after Kumagai and Oba) uses a static permittivity of 13.3.", "Each charge's spin was chosen at a k-point that splits degenerate levels, and in PBEsol unless another came close there, so a higher one may be the true one. Only the nearest neighbours are listed, so longer bonds may be left out.", "The remaining notes are on the crystal's structure and ground state.", "The gap in r²SCAN+rVV10 is typically 20 to 30% too narrow, by our tests.", "With spin–orbit coupling a gap in r²SCAN+rVV10 is usually too narrow, so it needn't be nearer the real one than the gap without."], "caution": "Some of these results are doubtful; see the notes after them.", "structure": {"cell": {"a": 8.547}, "sites": [["Cs", "4a", 0, 0, 0], ["K", "8c", 0.25, 0.25, 0.25], ["Sb", "4b", 0.5, 0.5, 0.5]], "relaxed_in": "r²SCAN+rVV10", "starting_structure": "a calculated one from the Materials Project"}, "values": {"host_band_gap_eV": 1.77, "stable_charges": [1, 0, -1], "transition_levels": [{"charges": "+1/0", "above_valence_band_eV": 0.42, "below_conduction_band_eV": 1.35}, {"charges": "0/-1", "above_valence_band_eV": 1.14, "below_conduction_band_eV": 0.63}], "formation_energy_with_fermi_level_at_valence_band_top_eV": {"+1": 0.01, "0": 0.42, "-1": 1.56}, "formation_energy_with_fermi_level_in_mid_gap_eV": 0.42, "growth_for_these_energies": {"favours_the_defect": "most", "chemical_potentials_from_elements_at_0_K_eV": {"Sn": -0.76, "Sb": -2.25}, "in_equilibrium_with": ["elemental K", "solid CsSn from the Materials Project"]}, "unpaired_electrons": {"+1": 2, "0": 1, "-1": 0}, "capture_of_a_carrier": {"charge_before": -1, "captures": "hole", "zero_phonon_line_eV": 1.14, "relaxation_energy_eV": 0.26, "mean_phonon_energy_meV": 14, "huang_rhys_factor": 19.0, "classical_barrier_to_nonradiative_capture_eV": 0.74, "emission_peak_if_radiative_eV": 0.88, "emission_width_at_300_K_eV": 0.28}}, "ground_state": {"method": "r²SCAN+rVV10", "program": "our DFT code", "energy_above_hull_meV_per_atom": 0, "magnetic_order": "none"}, "notes_on_the_results": {"notes": ["Aligned by the mean electrostatic potential, HSE06's valence-band top lies 0.20 eV below r²SCAN+rVV10's, and its conduction-band bottom 0.12 eV below r²SCAN+rVV10's, whose gap is 1.69 eV with the supercell's settings. These values leave out spin–orbit coupling, which narrows the ground state's gap by 0.15 eV. Unless it is said below, a deep level stays put while those edges move, so its depth changes by that edge's shift.", "At a charge of −1, it has 8 K at 3.67 to 3.71 Å and 6 Cs at 4.21 to 4.27 Å, where Sb had 8 K at 3.70 Å and 6 Cs at 4.27 Å. At a charge of 0, with one unpaired electron and 60% of the atoms' spin on one Sn, it has 8 K at 3.74 Å and 6 Cs at 4.25 to 4.32 Å, where Sb had 8 K at 3.70 Å and 6 Cs at 4.27 Å. At a charge of +1, with two unpaired electrons and 62% of the atoms' spin on one Sn, it has 8 K at 3.81 Å and 6 Cs at 4.32 to 4.38 Å, where Sb had 8 K at 3.70 Å and 6 Cs at 4.27 Å.", "At a charge of −1 the defect can capture a hole from the valence-band top, which frees 1.14 eV. The atoms then move, by 2.4 amu^½ Å in mass-weighted distance, and give 0.26 eV to phonons, so the emission peaks at 0.88 eV. Of that relaxation, 0.16 eV is the correction for the cell's size, mostly for the ions' polarisation beyond it. The motion and its forces are only those within the cell. By the forces that set off that motion, the phonons' mean energy is 14 meV, and so the Huang–Rhys factor is 19. That makes the band 0.14 eV wide at half its height in the cold, and 0.28 eV at 300 K. The two states' parabolas cross 0.74 eV up, which is the classical barrier to capture without light. Any error in HSE06's gap passes into these energies. Stiff modes rule the phonons' mean energy, so the Huang–Rhys factor is a lower bound. In our tests in GaN, this method's emission peaks were 0.15 to 0.9 eV too low.", "These numbers aren't settled, and are only for information. With the Fermi level at the valence-band top, the formation energy came out at 2.37 eV at a charge of +3.", "With the Fermi level less than 0.21 eV below the conduction-band bottom its energy is below zero, so it would form until it had pushed the Fermi level back."]}, "run_times": {"this_property": ["Our DFT code, r²SCAN single point, 2 runs (4 atoms): 3 s (4×4×4 k-mesh) and 3 s (6×6×6 k-mesh) on 4 vCPUs (AMD EPYC).", "Our DFT code, r²SCAN single point with band energies, 2 runs (4 atoms, 4×4×4 k-mesh): 3 s (bands at 11 k-points) and 4 s (bands at 32 k-points) on 4 vCPUs (AMD EPYC).", "Our DFT code, HSE06 single point with band energies (4 atoms, 4×4×4 k-mesh, bands at 1 k-point): 14 s on 16 vCPUs (AMD EPYC).", "Our DFT code, r²SCAN single point with band energies (4 atoms, 5×5×5 k-mesh, bands at 4 k-points): 5 s on 4 vCPUs (AMD EPYC).", "Our DFT code, r²SCAN DFPT Γ-point phonons, permittivity and Born charges with their ground state (4 atoms, 5×5×5 k-mesh, further k-points of its own for the field's response): 35 s on 4 vCPUs (AMD EPYC).", "pydefect, finite-size charge corrections, 19 runs: 2 to 3 s each on 4 vCPUs, summing to 44 s.", "Its runs, timed or not, include those on the perfect crystal, and any on an element, but not those behind its hull of competing phases."]}}